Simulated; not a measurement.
{"formula": "Ta2MoRh", "space_group": "P4/mmm", "property": "electric field gradients and quadrupole couplings", "method": {"name": "r²SCAN", "program": "dft", "known_error": "In our tests on 74 crystals, 83 quadrupole couplings of various elements lay typically 10% from the measured ones, and within 25% four times in five, though small ones can be far off."}, "notes": ["The gradients are for atoms at rest. Vzz is the tensor's principal value of largest size. A coupling is the size of eQVzz/h, for the isotope's tabulated quadrupole moment Q (Stone, IAEA, INDC(NDS)-0833, 2021).", "Spin–orbit coupling is left out, which can move the gradients at and beside Ta. In our tests it moved some heavy elements' by next to nothing, and Bi's in Bi₂Se₃ by over half."], "caution": "Some of these results are doubtful; see the notes after them.", "values": {"sites": {"Ta": {"Vzz_1e21_V_per_m2": 3.7, "asymmetry": 0.0, "isotope": "181Ta", "quadrupole_coupling_size_MHz": 284, "highest_NQR_line_MHz": 60.8}, "Mo": {"Vzz_1e21_V_per_m2": 5.84, "asymmetry": 0.0, "Vzz_axis": "along c", "isotope": "95Mo", "quadrupole_coupling_size_MHz": 3.11, "highest_NQR_line_MHz": 0.933}, "Rh": {"Vzz_1e21_V_per_m2": -8.28, "asymmetry": 0.0}}}, "structure": {"cell": {"a": 3.219, "c": 6.281}, "sites": [["Ta", "2g", 0, 0, 0.2458], ["Mo", "1c", 0.5, 0.5, 0], ["Rh", "1d", 0.5, 0.5, 0.5]], "relaxed_in": "r²SCAN", "starting_structure": "a calculated one from the Alexandria database"}, "ground_state": {"method": "r²SCAN", "program": "dft", "energy_above_hull_meV_per_atom": 25, "magnetic_order": "none"}, "notes_on_the_results": {"notes": ["By Löwdin's projections, Mo's d orbitals hold 5.48 electrons, and dxy + dx²−y² − (dxz + dyz)/2 − dz² is −0.02, with z along the axis of Vzz. These counts move charge from anions to cations, so they compare only between sites with like neighbours, and to about 0.03 electron. A positive imbalance makes Vzz more positive, but uneven p orbitals, which aren't counted, often outweigh it.", "At Ta and Rh, a coarser mesh of k-points may change the gradient by up to a quarter, or by 0.04 × 10²¹ V/m² where it is small."]}, "run_times": {"this_property": ["r²SCAN single point with electric field gradients (4 atoms, 15,000 k-points): 14 s on 16 vCPUs (AMD EPYC).", "r²SCAN single point with electric field gradients (4 atoms, 5,832 k-points): 23 s on 4 vCPUs (AMD EPYC).", "r²SCAN single point (4 atoms, 3,150 k-points): 17 s on 4 vCPUs (AMD EPYC).", "Together these used 6.4 vCPU-minutes."]}}